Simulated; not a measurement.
{"formula": "Ti2Al4C5", "space_group": "R-3m", "property": "Bader charges", "method": {"name": "r²SCAN, with Bader's analysis of the density", "program": "our DFT code", "known_error": "In our tests on over 100 crystals, our DFT code's and VASP's mean charges of an element differed by 0.01 e in the median, and by about 0.3 e at most, in perchlorates, where our DFT code's match a calculation with all the electrons."}, "notes": ["Sites are numbered by element in the order of the structure's list, and are given only where an element's atoms differ by 0.05 e or more.", "A Bader charge is not an oxidation state: in a salt it's usually smaller, and in an alloy it also counts how the atoms share the space.", "Our own script averages the atoms' charges, and gives any maximum of the density on a bond between two like atoms of a non-metal or metalloid to those atoms.", "Electrons between the atoms, as in an electride, count as an atom's unless the density has a maximum there."], "structure": {"cell": {"a": 3.244, "c": 39.567}, "sites": [["Ti", "6c", 0, 0, 0.364], ["Al", "6c", 0, 0, 0.0856], ["Al", "6c", 0, 0, 0.1902], ["C", "3a", 0, 0, 0], ["C", "6c", 0, 0, 0.1345], ["C", "6c", 0, 0, 0.2706]], "relaxed_in": "r²SCAN", "starting_structure": "a calculated one from the Alexandria database"}, "values": {"mean_charges_e": {"Ti": 1.82, "Al": 2.38, "C": -2.63}, "charges_of_unlike_sites_e": {"C1": -1.85, "C2": -3.11, "C3": -2.55}, "mean_basin_volumes_Å3": {"Ti": 8.3, "Al": 4.1, "C": 17.4}}, "ground_state": {"method": "r²SCAN", "program": "our DFT code", "energy_above_hull_meV_per_atom": 74, "magnetic_order": "none"}, "run_times": {"this_property": ["Our DFT code, r²SCAN single point with Bader charges (11 atoms, 675 k-points): 16 s on 4 vCPUs (AMD EPYC)."]}}